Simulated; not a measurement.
{"formula": "HfZn2", "space_group": "Fd-3m", "property": "relaxed structure and ground state", "method": {"name": "r²SCAN+D4", "program": "dft", "in_general": "The crystal is relaxed with density functional theory in a plane-wave PAW code, using r²SCAN+D4, with spin. That is r²SCAN, a meta-GGA functional, with the D4 correction for dispersion forces. DFT starts from a learned potential's guess (PET-MAD or PET-OMat) where that lies near the starting structure, and from the starting structure too where the guess goes far. A few collinear magnetic orders are tried wherever a moment survives, and the relaxation keeps the starting symmetry unless such an order lowers it. All this is at 0 K, for perfectly ordered crystals, without zero-point energy, spin–orbit coupling or a Hubbard U. D4 adds an attraction between pairs of atoms, whose strength goes by their elements, their numbers of neighbours and their estimated charges, and a term for triples. For many elements the pairs' strength can change abruptly with the number of neighbours, which put steps of up to 40 meV per atom in the energies of their measured crystals as we scaled the cells. Such steps turned up with Be, Na, Mg, K, Ca, Cr, Mn, Fe, Co, Ni, Rb, Sr, Tc, Ru, Pd, In, Sn, Cs, Ba, Eu, Re, Os, Tl and Pb, though seldom with some of them. Smaller ones, of up to about 7 meV per atom, also turned up with some of the other elements, most often Mo and W."}, "values": {"volume_Å3_per_atom": 16.0, "density_g_per_cm3": 10.7, "formation_energy_eV_per_atom": -0.285, "band_gap_eV": 0.0, "magnetic_order": "ferromagnetic", "net_spin_moment_μB_per_formula_unit": 1.03, "largest_atomic_spin_moment_μB": 0.6}, "structure": {"origin_choice": 2, "cell": {"a": 7.268}, "sites": [["Hf", "8a", 0.125, 0.125, 0.125], ["Zn", "16d", 0.5, 0.5, 0.5]], "relaxed_in": "r²SCAN+D4", "starting_structure": "a measured one from the Crystallography Open Database", "before_relaxation": {"space_group": "Fd-3m", "origin_choice": 2, "cell": {"a": 7.32}, "sites": [["Hf", "8a", 0.125, 0.125, 0.125], ["Zn", "16d", 0.5, 0.5, 0.5]]}}, "measured": ["Measured at an unlisted temperature: a = 7.320 Å (Zeitschrift für Naturforschung B 36, 1547, 1981; COD 7221109). The relaxed volume is 2.1% smaller."], "notes_on_the_results": {"notes": ["Relaxed HfZn₂: space group Fd-3m, 6 atoms in the primitive cell, 16.00 Å³ per atom, 10.70 g/cm³", "Neighbours: Hf has 12 Zn at 3.01 Å and 4 Hf at 3.15 Å. Zn has 6 Zn at 2.57 Å and 6 Hf at 3.01 Å [icosahedron].", "Formation energy: −0.285 eV per atom, from hcp Hf (space group P6_3/mmc) and hcp Zn (space group P6_3/mmc).", "Magnetism: ferromagnetic, with a net moment of 1.03 μB per formula unit (μ₀M = 0.250 T). The moments within atomic spheres, whose radii are about 0.4 of each atom's shortest bond and so grow with it, are Hf 0.60 μB.", "This is the lowest state found from seven collinear starts. On the structure relaxed from parallel spins, rougher runs with fewer k-points give the states these energies in meV per Hf, by the share of Hf–Hf pairs that are opposed: parallel, 0; 1/4 at 3.15 Å and 7/12 at 6.03 Å (0.4 μB on Hf), +37; 1/4 at 3.15 Å and 3/4 at 6.03 Å (0.4 μB on Hf), +44; half at 3.15 Å and half at 6.03 Å (0.3 μB on Hf), +62. With each relaxed and with the full k-points, the best other state of short period lies 40 meV per Hf higher. An order that turns over less often, as with two layers up and two down, or unevenly, as with one spin in four, lies closer to parallel spins, at +35 meV per Hf with the full k-points, but isn't counted as the best other state. The list leaves out further states, from +76 up.", "Band gap (r²SCAN+D4): none, so it is a metal. The density of states at the Fermi level, averaged over about 0.1 eV, is 0.45 per eV per atom. Its spin polarisation is 5%, in favour of the minority spin."]}, "run_times": {"this_calculation": ["r²SCAN+D4 single point, 10 runs: from 4 s (6 atoms, 7×7×7 k-mesh, light settings) to 81 s (12 atoms, 216 k-points, spin-polarised, light settings) on 4 vCPUs (Intel Xeon), summing to 5.3 min.", "r²SCAN+D4 single point, 3 runs (spin-polarised): from 22 s (12 atoms, 500 k-points) to 44 s (24 atoms, 240 k-points) on 16 vCPUs (AMD EPYC), summing to 92 s.", "r²SCAN+D4 relaxation (6 atoms, 432 k-points, spin-polarised, 4 steps): 70 s on 4 vCPUs (Intel Xeon).", "r²SCAN+D4 relaxation, 2 runs (spin-polarised, 6 steps): 40 s (12 atoms, 242 k-points) and 3.0 min (24 atoms, 108 k-points) on 16 vCPUs (AMD EPYC).", "r²SCAN+D4 single point with band energies (6 atoms, 1,024 k-points, bands at 96 k-points, spin-polarised): 54 s on 4 vCPUs (Intel Xeon).", "Together these used 1.9 vCPU-hours."]}}